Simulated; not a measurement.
{"formula": "GaSiO3", "space_group": "P-31m", "property": "large polarons", "method": {"name": "r²SCAN, by Fröhlich's model and Feynman's solution of it, from the band masses, the Born charges and the vibrations at Γ", "program": "dft", "known_error": "In our tests on six simple semiconductors and halides, the electrons' coupling lay within 20% of the value that follows from measurements in five (listed by Devreese, arXiv:cond-mat/0004497) and was half of it in CuCl (whose measured phonon we took from memory), and holes, edges of d or f bands and compounds of Pb, Bi or Po weren't tested."}, "notes": ["Masses are in electron masses, at the polar phonons' energy from each band edge, and α is the Fröhlich coupling. The model leaves out short-range forces, which can trap a carrier whatever its α.", "The remaining notes are on the crystal's structure and ground state.", "The gap in r²SCAN is typically 20 to 30% too narrow, by our tests."], "values": {"electron_frohlich_coupling": 1.44, "electron_polaron_binding_meV": 130, "electron_polaron_mass_m_e": 0.55, "hole_frohlich_coupling": 1.96, "hole_polaron_binding_meV": 182, "hole_polaron_mass_m_e": 1.1, "mean_longitudinal_polar_phonon_meV": 88}, "structure": {"cell": {"a": 4.656, "c": 6.083}, "sites": [["Ga", "2e", 0, 0, 0.3036], ["Si", "2c", "1/3", "2/3", 0], ["O", "6k", 0.3648, 0, 0.16]], "relaxed_in": "r²SCAN", "starting_structure": "a calculated one from the Alexandria database"}, "ground_state": {"method": "r²SCAN", "program": "dft", "energy_above_hull_meV_per_atom": 59, "magnetic_order": "none"}, "notes_on_the_results": {"notes": ["ε∞ is 3.30 and ε₀ is 7.75, and 1/ε∞ − 1/ε₀, as a mean over directions, is 0.174. The longitudinal polar modes that screen most lie between 37 and 116 meV. One mean stands for them only roughly.", "Electrons, at A: the conductivity mass is 0.42, and α uses ⟨√m⟩² = 0.42. Summed over the polar modes, α is 1.44, and with a mean phonon of 89 meV the length √(ħ/2mω) is 10.0 Å. The polaron is bound by 130 meV, and its mass is 0.55.", "Holes, at A: the conductivity mass is 0.64, and α uses ⟨√m⟩² = 0.80. Summed over the polar modes, α is 1.96, and with a mean phonon of 91 meV the length √(ħ/2mω) is 7.3 Å. The polaron is bound by 182 meV, and its mass is 1.1. With the band's anisotropy, the coupling is taken to add to the polaron's mass as α = 2.57 would in a round band. By direction and band, the masses run from about 0.28 to 1.6 or more, so one mass stands for them only roughly."]}, "run_times": {"this_property": ["r²SCAN DFPT Γ-point phonons, permittivity and Born charges with their ground state (10 atoms, 81 k-points, further k-points of its own for the field's response): 15 s on 16 vCPUs (AMD EPYC).", "r²SCAN single point with band energies (10 atoms, 81 k-points, bands at 56 k-points): 9 s on 4 vCPUs (AMD EPYC).", "Together these used 4.6 vCPU-minutes."]}}